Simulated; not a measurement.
{"formula": "AgPbSbS3", "space_group": "P2_1/c", "property": "orbital make-up of the electronic states", "method": {"name": "r²SCAN, with Löwdin's projections of the states", "program": "our DFT code", "known_error": "In our tests on 61 crystals, our DFT code and VASP agreed within 0.05 eV on a centre and 1 point on a share nine times in ten, but another choice of orbitals often changes a share by 10 to 60% of itself, and typically moves a centre by 0.1 eV, or by 0.3 for an early metal's d and 0.7 for a metal's p."}, "notes": ["Our DFT code projects the states on free atoms' orbitals, made orthogonal by Löwdin's method, and our own script averages over energy, so counts and shares are approximate.", "A shell's centre is the mean energy of the middle 80% of its filled states, over all its element's atoms, and its marks are the means around their 10% and 90% points. Its count includes its share of the bonds, so a formally empty shell has one too.", "Energies are from the valence-band top, and states are counted down to −12 eV, or −17 for Pb 6s, Pb 6p, Sb 5s, Sb 5p and S 3p. A shell may have gaps between its marks, so its centre is a mean and needn't be a level. Weight in a distant band can pull a mark far out, and the centre too.", "The shares of the highest filled and the lowest empty state are means over any states that are degenerate with them. Those within 0.3 eV can differ, since a flatter band nearby can outweigh that state.", "The rest of the states lies in shells that aren't named, such as most elements' outer s, or in no orbital, as between the atoms. Most metals' empty p shells aren't projected on, so their neighbours' counts and shares take in part of that weight.", "These states are calculated without spin–orbit coupling, which would split Pb 6p and Sb 5p.", "The remaining notes are on the crystal's structure and ground state.", "r²SCAN puts Cu's and Ag's filled d levels too high, so such a compound's gap is typically 0.6 to 1.1 eV too narrow, and can close.", "With spin–orbit coupling a gap in r²SCAN is usually too narrow, so it needn't be nearer the real one than the gap without."], "caution": "The crystal's structure or ground state is in some doubt; see the notes after the results.", "values": {"filled_shells": {"Ag 4d": {"electrons_per_atom": 9.9, "centre_eV": -3.3, "lower_mark_eV": -4.3, "upper_mark_eV": -1.9}, "Pb 6s": {"electrons_per_atom": 1.9, "centre_eV": -7.68, "lower_mark_eV": -10.1, "upper_mark_eV": -2.2}, "Pb 6p": {"electrons_per_atom": 1.5, "centre_eV": null, "lower_mark_eV": null, "upper_mark_eV": -1.7}, "Sb 5s": {"electrons_per_atom": 1.8, "centre_eV": -8.64, "lower_mark_eV": -14.1, "upper_mark_eV": -1.6}, "Sb 5p": {"electrons_per_atom": 2.4, "centre_eV": null, "lower_mark_eV": null, "upper_mark_eV": -1.4}, "S 3p": {"electrons_per_atom": 4.7, "centre_eV": -3.06, "lower_mark_eV": -6.0, "upper_mark_eV": -0.9}}, "shares_within_0.3_eV_of_the_valence_band_top_percent": {"S 3p": 66, "Ag 4d": 19, "Sb 5s": 5, "Sb 5p": 4, "Pb 6p": 1, "Pb 6s": 1, "the rest": 3}, "shares_within_0.3_eV_of_the_conduction_band_bottom_percent": {"Pb 6p": 34, "Sb 5p": 30, "S 3p": 14, "Ag 4d": 2, "Sb 5s": 1, "Pb 6s": 1, "the rest": 18}, "shares_of_the_highest_filled_state_percent": {"S 3p": 68, "Ag 4d": 17, "Sb 5s": 7, "Pb 6s": 3, "Sb 5p": 2, "the rest": 3}, "shares_of_the_lowest_empty_state_percent": {"Pb 6p": 34, "Sb 5p": 33, "S 3p": 12, "Ag 4d": 1, "Pb 6s": 1, "Sb 5s": 1, "the rest": 19}}, "structure": {"cell": {"a": 5.806, "b": 12.06, "c": 8.325, "beta": 92.16}, "sites": [["Ag", "4e", 0.2322, 0.078, 0.1308], ["Pb", "4e", 0.2609, 0.0817, 0.6483], ["Sb", "4e", 0.2639, 0.7477, 0.1089], ["S", "4e", 0.2294, 0.5934, 0.9049], ["S", "4e", 0.2443, 0.5879, 0.4337], ["S", "4e", 0.3022, 0.2186, 0.3631]], "relaxed_in": "r²SCAN", "starting_structure": "a calculated one from the Materials Project"}, "ground_state": {"method": "r²SCAN", "program": "our DFT code", "energy_above_hull_meV_per_atom": 48, "magnetic_order": "none"}, "notes_on_the_results": {"notes": ["Part of Pb 6p lies far down, among the s bands, which pull its lower mark down to −13.4 eV, and can pull its centre too, which comes out at −4.78 eV, so neither is given as a value.", "Part of Sb 5p lies far down, among the s bands, which pull its lower mark down to −12.6 eV, and can pull its centre too, which comes out at −4.73 eV, so neither is given as a value.", "The remaining notes are on the crystal's structure and ground state.", "Another structure of this formula, a measured one (COD 9011427) in space group P2_1/c too but with its atoms arranged differently, lies 41 meV per atom below the crystal.", "The ground state's band edges weren't searched for again with spin–orbit coupling, so its gap with that may be too wide."]}, "run_times": {"this_property": ["Our DFT code, r²SCAN single point with density of states (24 atoms, 60 k-points, 350-point k-mesh for the density of states): 77 s on 16 vCPUs (AMD EPYC)."]}}